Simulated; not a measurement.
{"formula": "NiRhP", "space_group": "P4/nmm", "property": "Seebeck coefficient against doping and temperature", "of": {"carriers": "electrons"}, "method": {"name": "Boltzmann equation at a constant relaxation time, on r²SCAN's bands with spin–orbit coupling", "program": "The DFT code and BoltzTraP2 26.3.1", "known_error": "In our tests on six undoped semimetals at 300 K, it had the wrong sign in four, and missed the measured coefficients by 9 to 177 μV/K. In later tests with the DFT code on ScAs and WSi₂, whose bands overlap by over 1 eV, it had the right signs, and missed their small coefficients by up to 7 μV/K. Our only test on a doped crystal whose bands overlap by over 0.1 eV in r²SCAN was Cu₃SbSe₄, which is really a semiconductor, and there it missed measured coefficients by up to 340 μV/K."}, "notes": ["Each mass is that of one parabolic band with as many electrons and the same conductivity or Seebeck coefficient. Those are of the electrons alone, and count the undoped crystal's own among them.", "The values without an axis are for grains of all orientations side by side.", "While one sign of carrier conducts, the coefficient depends on how the relaxation time changes with energy, and not on its length. The second set of values has scattering in proportion to the density of states, which in doped crystals missed measurements by more, nearly always falling short, and sometimes had the wrong sign. Among undoped semimetals it had the measured sign in CoSi, NbP, NbAs, TaAs and ScAs, but on r²SCAN's bands not in Fe₂VAl.", "Doping only moves the Fermi level in the static crystal's bands, which is crude at 10²¹ per cm³. Phonon drag and polarons are left out, and whether the crystal can be so doped or so heated isn't calculated."], "caution": "Some of these results are doubtful; see the notes after them.", "values": {"net_doping_per_cm3": [1e+18, 1e+19, 1e+20, 1e+21], "seebeck_coefficient_microvolt_per_K": {"300 K": [-6, -6, -6, -5], "600 K": [-11, -11, -11, -11], "900 K": [-16, -16, -16, -16]}, "seebeck_coefficient_with_scattering_by_density_of_states_microvolt_per_K": {"300 K": [-6, -6, -6, -4], "600 K": [-12, -12, -11, -6], "900 K": [-18, -18, -17, -8]}, "seebeck_coefficient_by_axis_microvolt_per_K": {"a": {"300 K": [-7, -7, -7, -6], "600 K": [-14, -14, -14, -12], "900 K": [-18, -18, -18, -17]}, "c": {"300 K": [-3, -3, -3, -4], "600 K": [-6, -6, -6, -8], "900 K": [-9, -9, -10, -12]}}, "conductivity_over_relaxation_time_1e18_per_ohm_m_s": {"300 K": [210, 210, 210, 220], "600 K": [210, 210, 210, 220], "900 K": [210, 210, 210, 220]}, "conductivity_over_relaxation_time_by_axis_1e18_per_ohm_m_s": {"a": {"300 K": [210, 210, 210, 230], "600 K": [210, 210, 210, 230], "900 K": [210, 210, 220, 230]}, "c": {"300 K": [190, 190, 190, 200], "600 K": [190, 190, 190, 200], "900 K": [190, 190, 200, 200]}}, "undoped_seebeck_coefficient_microvolt_per_K": {"300 K": -6, "600 K": -11, "900 K": -16}, "undoped_seebeck_coefficient_with_scattering_by_density_of_states_microvolt_per_K": {"300 K": -6, "600 K": -12, "900 K": -18}, "undoped_seebeck_coefficient_by_axis_microvolt_per_K": {"a": {"300 K": -7, "600 K": -14, "900 K": -18}, "c": {"300 K": -3, "600 K": -6, "900 K": -9}}, "undoped_conductivity_over_relaxation_time_1e18_per_ohm_m_s": {"300 K": 210, "600 K": 210, "900 K": 210}, "undoped_conductivity_over_relaxation_time_by_axis_1e18_per_ohm_m_s": {"a": {"300 K": 210, "600 K": 210, "900 K": 210}, "c": {"300 K": 190, "600 K": 190, "900 K": 190}}, "undoped_carriers_of_each_sign_per_cm3": {"300 K": 1.6e+21, "600 K": 1.7e+21, "900 K": 1.8e+21}, "fermi_level_above_the_conduction_band_bottom_eV": {"300 K": [0.63, 0.63, 0.64, 0.73], "600 K": [0.63, 0.63, 0.64, 0.73], "900 K": [0.63, 0.63, 0.64, 0.72]}, "conductivity_mass_in_electron_masses": {"300 K": [0.4, 0.4, 0.4, 0.44], "600 K": [0.41, 0.41, 0.41, 0.45], "900 K": [0.42, 0.42, 0.43, 0.46]}, "seebeck_mass_in_electron_masses": {"300 K": [0.83, 0.83, 0.83, 0.81], "600 K": [0.81, 0.82, 0.82, 0.81], "900 K": [0.81, 0.81, 0.81, 0.82]}, "highest_power_factor_over_relaxation_time_1e10_W_per_m_K2_s": {"300 K": 0.77, "600 K": 2.7, "900 K": 5.4}, "doping_at_that_power_factor_per_cm3": {"300 K": 1e+17, "600 K": 2e+20, "900 K": 1e+21}, "seebeck_coefficient_at_that_power_factor_microvolt_per_K": {"300 K": -6, "600 K": -11, "900 K": -16}, "overlap_of_these_bands_eV": 1.6}, "structure": {"origin_choice": 2, "cell": {"a": 3.491, "c": 5.833}, "sites": [["Ni", "2a", 0.75, 0.25, 0], ["Rh", "2c", 0.25, 0.25, 0.3682], ["P", "2c", 0.25, 0.25, 0.753]], "relaxed_in": "r²SCAN", "starting_structure": "a calculated one from the Materials Project"}, "ground_state": {"method": "r²SCAN", "program": "dft", "energy_above_hull_meV_per_atom": 0, "magnetic_order": "none"}, "notes_on_the_results": {"notes": ["The undoped crystal's own electrons and holes change the coefficient by 10 μV/K or more up to 10²¹ per cm³ at 300 K, up to 10²¹ at 600 K and up to 10²¹ at 900 K, and the second set's often at heavier doping and lower temperature too. Those values hang on the overlap, and on giving electrons and holes the same relaxation time. r²SCAN can close a real gap.", "The bands have an overlap of 1.60 eV, against an overlap of 1.62 eV without spin–orbit coupling. A narrow gap or an overlap can change much with the method, and these results with it.", "Within 0.3 eV of their bottom, the conduction bands have minima at Γ (one valley).", "BoltzTraP2 interpolated the bands from 830 k-points that symmetry leaves distinct, and misses further points in and around the overlap by about 4 meV.", "If the real crystal has a gap, even HSE06 may leave it too narrow or closed, since the structure was relaxed without one, which can move the bonds that set it.", "The undoped values hang on the overlap, and the coefficient above all on the assumption that electrons and holes have the same relaxation time.", "The highest power factor is sought among the dopings of 10¹⁷ to 10²¹ per cm³ that give the coefficient the carriers' own sign, and leave the Fermi level within 0.5 eV of the overlap. At 300 and 900 K it is still rising at one of those limits. At 300, 600 and 900 K its coefficient is under 100 μV/K in size, so the carriers' own conduction of heat would leave a poor thermoelectric."]}, "run_times": {"this_property": ["r²SCAN+SOC single point with band energies, 4 runs (6 atoms, 720 k-points): from 15 s (bands at 65 k-points) to 24 s (bands at 256 k-points) on 16 vCPUs (AMD EPYC), summing to 81 s.", "BoltzTraP2, band interpolation and Boltzmann transport (6 atoms, 11 bands, 830 irreducible k-points): 50 s on 4 vCPUs (AMD EPYC).", "BoltzTraP2, band interpolation and search for valleys (6 atoms, 11 bands, 830 irreducible k-points): 38 s on 4 vCPUs (AMD EPYC).", "Together these used 27 vCPU-minutes."]}}